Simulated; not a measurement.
{"formula": "RbK2AgBr5", "space_group": "Cmc2_1", "property": "magnetic ground state among collinear orders", "method": {"name": "r²SCAN+rVV10", "program": "dft", "known_error": "On insulators without a U in our tests, it told rightly whether a magnet has a net moment or is an antiferromagnet in 124 of 135, missed measured ordered moments by 0.4 μB on average, and gave an order to 9 of 22 that really have none. Its competing phases and elements may have used any of our builds. Put on one zero, their energies agreed within 0.13 meV per atom in nine of ten, but about one magnetic run in fifty ended in another state."}, "notes": ["The moments are spins alone, and a site's is that within a sphere whose radius is about 0.4 of its atom's shortest bond.", "A label such as Br3 counts that element's sites, in the structure's order."], "caution": "Some of these results are doubtful; see the notes after them.", "structure": {"cell": {"a": 4.593, "b": 19.563, "c": 13.176}, "sites": [["Rb", "4a", 0, 0.2192, 0], ["K", "4a", 0, 0.0978, 0.3258], ["K", "4a", 0, 0.1302, 0.714], ["Ag", "4a", 0, 0.477, 0.5733], ["Br", "4a", 0, 0.0477, 0.9688], ["Br", "4a", 0, 0.2687, 0.3103], ["Br", "4a", 0, 0.354, 0.6513], ["Br", "4a", 0, 0.3915, 0.0167], ["Br", "4a", 0, 0.4816, 0.2633]], "relaxed_in": "r²SCAN+rVV10", "starting_structure": "a calculated one from the Alexandria database"}, "values": {"magnetic_order": "antiferromagnetic", "kind_of_order_is_decided_in_this_method": true, "net_moment_μB_per_formula_unit": 0.0, "site_moments_μB": {"Ag": [0.25, -0.25], "Br3": [0.16, -0.16], "Br4": [0.1, -0.1], "Br5": [0.1, -0.1]}, "list_of_orders": [{"order": "the ground state's order (spins opposed in all of the Ag–Ag pairs at 4.59 Å, none at 6.65 Å and half at 10.05 Å)", "energy_meV_per_magnetic_atom": -8.5}, {"order": "spins opposed in none of the Ag–Ag pairs at 4.59 Å, all at 6.65 Å and none at 10.05 Å", "energy_meV_per_magnetic_atom": -5.5}, {"order": "spins opposed in none of the Ag–Ag pairs at 4.59 Å, all at 6.65 Å and all at 10.05 Å", "energy_meV_per_magnetic_atom": -5.3}, {"order": "spins opposed in all of the Ag–Ag pairs at 4.59 Å, half at 6.65 Å and half at 10.05 Å", "energy_meV_per_magnetic_atom": -5.0}, {"order": "parallel spins", "energy_meV_per_magnetic_atom": 0}]}, "ground_state": {"method": "r²SCAN+rVV10", "program": "dft", "energy_above_hull_meV_per_atom": 67}, "notes_on_the_results": {"notes": ["By their coarse meshes of k-points, the list's energies can be several meV off.", "Spins are opposed in all of the Ag–Ag pairs at 4.59 Å and in none at 6.65 Å. The spins form alternating (110) layers, 4.5 Å apart.", "This is the lowest state found from ten collinear starts. The list's distances and energies, per Ag, are from rougher runs with fewer k-points, on the structure relaxed from parallel spins. With the full k-points, and relaxed only where that promised a gain, this state lies 9.2 meV per Ag below parallel spins. Relaxing this order promised next to no gain, so its structure is the one to which the parallel start relaxed. The list leaves out further states, from −1.9 up. In the list, the state at 0 is a metal.", "By our own fit to the orders' energies, the couplings compete. So a non-collinear order, which this search leaves out, may be lower.", "In r²SCAN+rVV10, a gap as narrow as this crystal's is often half the real one, or less."]}}